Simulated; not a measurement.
{"formula": "AgSiTeO6", "space_group": "C2/c", "property": "band gap and magnetic moments under pressure", "method": {"name": "r²SCAN, from cells of slightly less and more volume with the shape and atoms relaxed, at 0 K", "program": "dft", "known_error": "In our tests of r²SCAN on nine mostly stiff crystals without moments, the gap's dE/d ln V was on average 1.0 eV from the measured one and its dE/dP 7 meV per GPa, though a soft crystal's error per GPa can be many times that, and those tests say nothing of a magnet's slopes."}, "notes": ["The slopes leave out spin–orbit coupling, which can change them.", "The remaining notes are on the crystal's structure and ground state.", "r²SCAN can choose the wrong magnetic order, or give one to a crystal that really has none."], "caution": "Some of these results are doubtful; see the notes after them.", "values": {"gap_slope_with_pressure_meV_per_GPa": 4.1, "gap_slope_with_log_volume_eV": -0.46, "least_direct_gap_slope_with_log_volume_eV": -0.32, "log_moment_slope_with_log_volume": -0.06, "hydrostatic_bulk_modulus_GPa": 112}, "structure": {"cell": {"a": 4.928, "b": 8.588, "c": 9.678, "beta": 93.06}, "sites": [["Ag", "4a", 0, 0, 0], ["Si", "4e", 0, 0.3031, 0.25], ["Te", "4e", 0, 0.6387, 0.25], ["O", "8f", 0.1368, 0.4622, 0.3555], ["O", "8f", 0.1818, 0.1618, 0.3582], ["O", "8f", 0.216, 0.213, 0.8521]], "relaxed_in": "r²SCAN", "starting_structure": "a calculated one from the Alexandria database"}, "ground_state": {"method": "r²SCAN", "program": "dft", "energy_above_hull_meV_per_atom": 69, "band_gap_eV": 0.73, "band_gap_with_spin_orbit_eV": 0.72, "magnetic_order": "antiferromagnetic", "kind_of_order_is_decided_in_this_method": false}, "notes_on_the_results": {"notes": ["With 2% less and more volume (steps of 0.02 in ln V), and the shape and atoms relaxed, in the same magnetic order, the pressure changes by +2.39 and −2.07 GPa, which is a bulk modulus of 112 GPa. Each 1% of volume changes a by 0.14%, b by 0.18% and c by 0.69%, and the angles too.", "The r²SCAN gap changes by +7 meV when squeezed and by −12 meV when stretched, so dE/d ln V is −0.46 eV and dE/dP is 4.1 meV per GPa. The two sides differ, so that slope is rough.", "The least direct gap changes by +4 meV when squeezed and by −9 meV when stretched, so its dE/d ln V is −0.32 eV and its dE/dP is 2.9 meV per GPa. The two sides differ, so that slope is rough.", "The integral of the spin density's size, which is 0.11 μB per atom, changes by +0.10% when squeezed and by −0.12% when stretched, so d ln m/d ln V is −0.06.", "A slope of under 1 eV in the volume is within the method's error, so even its sign is unsure.", "The remaining notes are on the crystal's structure and ground state.", "The crystal's relaxation began in space group P-31c with 18 atoms in the primitive cell, and didn't keep that symmetry.", "The magnetic order is undecided, since the states that were compared may fill their orbitals differently.", "Against the structure on which the magnetic orders were first compared, the lowest one's relaxation strains the crystal by up to 3.0% and shifts atoms by up to 0.28 Å.", "Without a U, the gap in r²SCAN of a compound with moments on an open d shell can be several times too narrow."]}, "run_times": {"this_property": ["r²SCAN relaxation in a fixed cell, 7 runs (36 atoms, 96 k-points, spin-polarised): from 40 s (1 step) to 1.8 min (6 steps) on 16 vCPUs (AMD EPYC), summing to 9.3 min.", "r²SCAN single point with band energies, 3 runs (36 atoms, 96 k-points, bands at 56 k-points, spin-polarised): 44 to 52 s each on 16 vCPUs (AMD EPYC), summing to 2.4 min.", "Together these used 3.1 vCPU-hours."]}}